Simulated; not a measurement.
{"formula": "Nb3W2Mo2", "space_group": "R-3m", "property": "relaxed structure and formation energy", "method": {"name": "r²SCAN", "program": "dft", "known_error": "On alloys and other crystals with few anions or none in our tests, it missed measured formation enthalpies by 0.05 eV per atom and volumes by 1.5% on average. Its competing phases and elements may have used any of our builds. Put on one zero, their energies agreed within 0.13 meV per atom in nine of ten, but about one magnetic run in fifty ended in another state."}, "notes": ["A learned potential took the relaxation's first steps, and DFT finished it. No distortion of lower symmetry was looked for, except any that an order of spins or orbitals brings, so the crystal may be unstable against one.", "The values with spin–orbit coupling rest on a further run, with no atom moved. All the others leave it out.", "The hull is built from a list of measured and predicted phases of these elements, in the same method. Most of those were relaxed by a learned potential and then loosely by DFT, which in a few left the potential's cell as it was.", "In our tests the cohesive energies of 22 transition metals missed by 0.4 eV per atom on average, and a compound carries its elements' errors in proportion.", "The states at the Fermi level are averaged over about 0.1 eV.", "A label such as Nb1 counts that element's sites, in the structure's order.", "The formation energy is relative to bcc Nb, bcc W and bcc Mo.", "Our list of phases has no other structure of this formula, so none was compared."], "structure": {"cell": {"a": 4.536, "c": 19.502}, "sites": [["Nb", "3a", 0, 0, 0], ["Nb", "6c", 0, 0, 0.1441], ["W", "6c", 0, 0, 0.427], ["Mo", "6c", 0, 0, 0.2859]], "relaxed_in": "r²SCAN", "before_relaxation": {"source": "a calculated one from the Alexandria database", "space_group": "R-3m", "cell": {"a": 4.564, "c": 19.56}, "sites": [["Nb", "3a", 0, 0, 0], ["Nb", "6c", 0, 0, 0.1439], ["W", "6c", 0, 0, 0.4271], ["Mo", "6c", 0, 0, 0.2861]]}}, "values": {"formation_energy_eV_per_atom": -0.087, "energy_above_hull_meV_per_atom": 15, "cohesive_energy_eV_per_atom": 6.73, "band_gap_eV": 0.0, "states_at_fermi_level_per_eV_per_atom": 0.47, "unenhanced_sommerfeld_coefficient_mJ_per_K2_per_mol_of_atoms": 1.1, "density_g_per_cm3": 12.02, "volume_Å3_per_atom": 16.55, "magnetic_order": "none", "formation_energy_with_spin_orbit_eV_per_atom": -0.081, "band_gap_with_spin_orbit_eV": 0.0, "states_at_fermi_level_with_spin_orbit_per_eV_per_atom": 0.47, "dimensions_of_bonding": 3, "is_polar": false, "nearest_neighbours_Å": {"W–Mo": 2.75, "Nb–Nb": 2.76, "Nb–Mo": 2.77}, "neighbours": {"Nb1": "6 Mo at 2.78 Å, 2 Nb at 2.81 Å and 6 W at 3.19 Å", "Nb2": "4 Nb (3 at 2.76 and 1 at 2.81 Å), 4 Mo (1 at 2.77 and 3 at 3.23 Å) and 6 W (3 at 2.80 and 3 at 3.21 Å)", "W": "4 Mo (1 at 2.75 and 3 at 2.77 Å), 9 Nb (3 at 2.80, 3 at 3.19 and 3 at 3.21 Å) and 1 W at 2.85 Å", "Mo": "4 W (1 at 2.75 and 3 at 2.77 Å), 7 Nb (1 at 2.77, 3 at 2.78 and 3 at 3.23 Å) and 3 Mo at 3.21 Å"}, "lowest_mixture_of_other_formulas": [{"formula": "Nb3W2Mo3", "space_group": "Immm", "share_of_atoms": 0.623, "formation_energy_eV_per_atom": -0.117, "structure_is_by_analogy": true}, {"formula": "NbW", "space_group": "Fd-3m", "share_of_atoms": 0.26, "formation_energy_eV_per_atom": -0.058, "structure_is_from": "OQMD"}, {"formula": "Nb5Mo4", "space_group": "P-3m1", "share_of_atoms": 0.117, "formation_energy_eV_per_atom": -0.125, "structure_is_by_analogy": true}], "energy_above_that_mixture_meV_per_atom": 15}, "notes_on_the_results": {"notes": ["The relaxed crystal is itself among the listed phases, one from Alexandria.", "No lower state came from starting with parallel spins."]}, "run_times": {"relaxation_and_ground_state": ["The learned potential PET-MAD, first guess at the structure, which DFT may not use (7 atoms): 11 s on 4 vCPUs (AMD EPYC).", "r²SCAN single point, 5 runs (7 atoms): from 6 s (320 k-points, light settings) to 12 s (864 k-points) on 4 vCPUs (AMD EPYC), summing to 40 s.", "r²SCAN relaxation (7 atoms, 320 k-points, 7 steps): 13 s on 4 vCPUs (AMD EPYC).", "r²SCAN single point with band energies (7 atoms, 392 k-points, bands at 213 k-points): 15 s on 4 vCPUs (AMD EPYC).", "r²SCAN single point with density of states (7 atoms, 196 k-points, 1,568-point k-mesh for the density of states): 10 s on 4 vCPUs (AMD EPYC).", "r²SCAN+SOC single point with density of states (7 atoms, 196 k-points, 1,568-point k-mesh for the density of states): 17 s on 16 vCPUs (AMD EPYC).", "Together these used 10 vCPU-minutes."]}}